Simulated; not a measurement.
{"formula": "SrIrAs2", "space_group": "Cmcm", "property": "Bader charges", "method": {"name": "r²SCAN, with Bader's analysis of the density", "program": "our DFT code", "known_error": "In our tests on over 100 crystals, our DFT code's and VASP's mean charges of an element differed by 0.01 e in the median, and by about 0.3 e at most, in perchlorates, where our DFT code's match a calculation with all the electrons."}, "notes": ["Sites are numbered by element in the order of the structure's list, and are given only where an element's atoms differ by 0.05 e or more.", "A Bader charge is not an oxidation state: in a salt it's usually smaller, and in an alloy it also counts how the atoms share the space.", "Our own script averages the atoms' charges, and gives any maximum of the density on a bond between two like atoms of a non-metal or metalloid to those atoms.", "Electrons between the atoms, as in an electride, count as an atom's unless the density has a maximum there.", "The values leave out spin–orbit coupling."], "values": {"mean_charges_e": {"Sr": 1.43, "Ir": -0.68, "As": -0.37}, "charges_of_unlike_sites_e": {"As1": -0.65, "As2": -0.1}, "mean_basin_volumes_Å3": {"Sr": 18.4, "Ir": 22.0, "As": 22.6}}, "structure": {"cell": {"a": 4.457, "b": 16.787, "c": 4.58}, "sites": [["Sr", "4c", 0, 0.1057, 0.25], ["Ir", "4c", 0, 0.313, 0.25], ["As", "4c", 0, 0.4578, 0.25], ["As", "4c", 0, 0.7467, 0.25]], "relaxed_in": "r²SCAN", "starting_structure": "a calculated one from the Alexandria database"}, "ground_state": {"method": "r²SCAN", "program": "our DFT code", "energy_above_hull_meV_per_atom": 52, "magnetic_order": "none"}, "run_times": {"this_property": ["Our DFT code, r²SCAN single point with Bader charges (8 atoms, 540 k-points): 31 s on 4 vCPUs (AMD EPYC)."]}}